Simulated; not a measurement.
{"formula": "NaNbN2", "space_group": "R-3m", "property": "Seebeck coefficient against doping and temperature", "of": {"carriers": "holes"}, "method": {"name": "Boltzmann equation at a constant relaxation time, on r²SCAN's bands with spin–orbit coupling", "program": "The DFT code and BoltzTraP2 26.3.1", "known_error": "In our only tests with gaps over 1 eV in r²SCAN, on three oxides and TiCoSb, whose gaps reach 2.2 eV, it fell short of all 14 measured coefficients, typically by a third."}, "notes": ["Each mass is that of one parabolic band with as many holes and the same conductivity or Seebeck coefficient.", "While one sign of carrier conducts, the coefficient depends on how the relaxation time changes with energy, and not on its length. The second set of values has scattering in proportion to the density of states, which in doped crystals missed measurements by more, nearly always falling short, and sometimes had the wrong sign.", "Doping only moves the Fermi level in the static crystal's bands, which is crude at 10²¹ per cm³. Phonon drag and polarons are left out, and whether the crystal can be so doped or so heated isn't calculated.", "The remaining notes are on the crystal's structure and ground state.", "A real form can lie above another if it is made at high pressure or temperature. DFT can also misrank two forms, as r²SCAN puts rutile above anatase, and hcp Co above bcc.", "The gap in r²SCAN is typically 20 to 30% too narrow, by our tests."], "caution": "Some of these results are doubtful; see the notes after them.", "structure": {"cell": {"a": 3.126, "c": 16.883}, "sites": [["Na", "3a", 0, 0, 0], ["Nb", "3b", 0, 0, 0.5], ["N", "6c", 0, 0, 0.2312]], "relaxed_in": "r²SCAN", "starting_structure": "a calculated one from the Materials Project"}, "values": {"net_doping_per_cm3": [1e+18, 1e+19, 1e+20, 1e+21], "seebeck_coefficient_microvolt_per_K": {"300 K": [522, 328, 159, 68], "600 K": [648, 451, 263, 128], "900 K": [725, 534, 341, 176]}, "seebeck_coefficient_with_scattering_by_density_of_states_microvolt_per_K": {"300 K": [432, 242, 101, -33], "600 K": [552, 356, 171, 18], "900 K": [618, 425, 232, 64]}, "seebeck_coefficient_by_axis_microvolt_per_K": {"a": {"300 K": [522, 329, 159, 61], "600 K": [644, 446, 258, 120], "900 K": [719, 527, 334, 170]}, "c": {"300 K": [506, 317, 209, 194], "600 K": [847, 650, 459, 234], "900 K": [836, 665, 465, 250]}}, "conductivity_over_relaxation_time_1e18_per_ohm_m_s": {"300 K": [0.068, 0.68, 6.6, 48], "600 K": [0.058, 0.58, 5.6, 43], "900 K": [0.046, 0.45, 4.4, 37]}, "conductivity_over_relaxation_time_by_axis_1e18_per_ohm_m_s": {"a": {"300 K": [0.1, 1.0, 9.8, 69], "600 K": [0.085, 0.84, 8.1, 60], "900 K": [0.065, 0.65, 6.3, 51]}, "c": {"300 K": [0.0018, 0.017, 0.14, 7.2], "600 K": [0.0039, 0.039, 0.44, 8.6], "900 K": [0.0069, 0.068, 0.71, 8.9]}}, "undoped_seebeck_coefficient_microvolt_per_K": {"600 K": 284, "900 K": 146}, "undoped_seebeck_coefficient_with_scattering_by_density_of_states_microvolt_per_K": {"600 K": 437, "900 K": 200}, "undoped_seebeck_coefficient_by_axis_microvolt_per_K": {"a": {"600 K": 400, "900 K": 211}, "c": {"600 K": -889, "900 K": -398}}, "undoped_conductivity_over_relaxation_time_1e18_per_ohm_m_s": {"600 K": 4.2e-05, "900 K": 0.0056}, "undoped_conductivity_over_relaxation_time_by_axis_1e18_per_ohm_m_s": {"a": {"600 K": 5.8e-05, "900 K": 0.0074}, "c": {"600 K": 1.1e-05, "900 K": 0.0018}}, "undoped_carriers_of_each_sign_per_cm3": {"600 K": 440000000000000.0, "900 K": 7e+16}, "fermi_level_below_the_valence_band_top_eV": {"300 K": [-0.08, -0.02, 0.06, 0.21], "600 K": [-0.24, -0.12, 0.01, 0.18], "900 K": [-0.44, -0.26, -0.08, 0.14]}, "conductivity_mass_in_electron_masses": {"300 K": [0.41, 0.42, 0.43, 0.58], "600 K": [0.49, 0.49, 0.51, 0.66], "900 K": [0.62, 0.62, 0.64, 0.76]}, "seebeck_mass_in_electron_masses": {"300 K": [1.2, 1.3, 1.4, 2.3], "600 K": [1.7, 1.7, 1.8, 2.4], "900 K": [2.1, 2.1, 2.2, 2.6]}, "highest_power_factor_over_relaxation_time_1e10_W_per_m_K2_s": {"300 K": 22, "600 K": 70, "900 K": 120}, "doping_at_that_power_factor_per_cm3": {"300 K": 1e+21, "600 K": 1e+21, "900 K": 1e+21}, "seebeck_coefficient_at_that_power_factor_microvolt_per_K": {"300 K": 68, "600 K": 128, "900 K": 176}, "with_a_coefficient_of_at_least_100_microvolt_per_K": {"highest_power_factor_over_relaxation_time_1e10_W_per_m_K2_s": {"300 K": 17}, "doping_at_that_power_factor_per_cm3": {"300 K": 2e+20}, "seebeck_coefficient_at_that_power_factor_microvolt_per_K": {"300 K": 126}}, "gap_of_these_bands_eV": 1.3}, "ground_state": {"method": "r²SCAN", "program": "dft", "energy_above_hull_meV_per_atom": 12, "magnetic_order": "none"}, "notes_on_the_results": {"notes": ["The bands have a gap of 1.30 eV, against a gap of 1.32 eV without spin–orbit coupling.", "Within 0.3 eV of their top, the valence bands have maxima at Γ (one valley), at Γ (one valley, 0.04 eV lower) and at a point near k = (0.13, 0.13, 0) (6 valleys, 0.19 eV lower). Here k is in the reciprocal axes of the conventional cell. Valleys with a barrier of under 15 meV between them count as one. Where two bands cross, the interpolation can make the crossing look like a valley.", "The sums count the calculated bands' states within 1.2 eV of the band edges, with BoltzTraP2's limit on the Fermi function's argument (fd._FD_XMAX) set to 60. For the second set, our script finds the mean squared velocity at each energy in bins of 0.005 meV, on up to eight randomly shifted k-meshes.", "BoltzTraP2 interpolated the bands from 309 k-points that symmetry leaves distinct, and misses further points near the edges by about 2 meV. As a check, the sums were repeated with those further points in the interpolation, with other random shifts. That changes the given tables of Seebeck coefficients and conductivities by 2% or less, with a coefficient's size taken as at least 86 μV/K and at most 500.", "The undoped values hang on the gap, and the coefficient above all on the assumption that electrons and holes have the same relaxation time. At 600 and 900 K they hold only for a perfect crystal, since a real one's defects can outnumber so few carriers. At 300 K so few carriers cross the gap that they aren't given.", "The values without an axis are for grains of all orientations side by side. It can conduct under 5% as well along c as it does at best, so the coefficient there is of little use, and a few carriers of the other sign can set it.", "The highest power factor is sought among the dopings of 10¹⁷ to 10²¹ per cm³ that give the coefficient the carriers' own sign, and leave the Fermi level within 0.5 eV of the gap. At 300, 600 and 900 K it is still rising at one of those limits. At 300 K its coefficient is under 100 μV/K in size, so the carriers' own conduction of heat would leave a poor thermoelectric.", "The remaining notes are on the crystal's structure and ground state.", "The crystal lies 12 meV per atom above another structure of this formula, one from our own calculations in space group P2/c."]}, "run_times": {"this_property": ["r²SCAN+SOC single point with band energies, 2 runs (4 atoms, 256 k-points): 9 s (bands at 59 k-points) and 10 s (bands at 98 k-points) on 4 vCPUs (AMD EPYC).", "r²SCAN+SOC single point with band energies (4 atoms, 256 k-points, bands at 192 k-points): 5 s on 16 vCPUs (AMD EPYC).", "BoltzTraP2, band interpolation and Boltzmann transport, 2 runs (4 atoms, 5 bands): 16 s (309 irreducible k-points) and 16 s (349 irreducible k-points) on 4 vCPUs (AMD EPYC).", "BoltzTraP2, band interpolation and search for valleys (4 atoms, 5 bands, 309 irreducible k-points): 7 s on 4 vCPUs (AMD EPYC).", "Together these used 5.2 vCPU-minutes."]}}